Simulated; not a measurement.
{"material": "amorphous Nb₀.₈Y₀.₂O₂.₃ on GaN", "family": "amorphous insulators on GaN and silicon carbide", "design": {"channel": "GaN", "host": "Nb", "guest": "Y", "share": 0.2, "nitrogen": 0}, "what": "one cell of amorphous Nb₀.₈Y₀.₂O₂.₃", "formula": "Nb24Y6O69", "method": "Quenched from the melt with the learned potential PET-MAD, which also gave the vibrations, and relaxed with its cell in r²SCAN (our DFT code). The gap with vibrations is from one snapshot, so its difference from the gap at rest is noisy. A gap is at Γ. It passes over one filled level for every 20 anions, and up to as many empty ones that are spread over fewer than ten atoms. The number of empty levels that are passed over is 1 in r²SCAN, 1 in HSE06, and in dielectric-dependent PBE0 1 at rest and 0 in the snapshot. So those four gaps may not all end on the same level. With no empty level passed over in each, and the same filled ones, the gaps would be 3.61, 4.64, 5.46 and 5.24 eV. Our DFT code is version 0.2.0, and VASP is version 6.6.1, in our patched build r10. PET-MAD gives forces in two ways, as the gradient of its energy and by a quicker direct prediction, which needn't agree with it. This cell was quenched with the gradient, and the glasses in the method's own check against measurements with the direct forces. The optical permittivity is from r²SCAN in VASP.", "check_against_measurements": {"summary": "Barriers for holes were compared with 18 photoemission values from three groups, mostly of simple oxides on GaN. A change of insulator within one group's values was 0.63 eV off, against 1.03 eV for predicting no change, but among the metal oxides alone it was hardly better than predicting no change. Barriers for electrons failed the same check (1.6 eV off, no better than no change), and oxynitrides, the interface's own dipole and the other properties are unchecked.", "properties": {"barrier for holes": {"bar": "missed, with an error in a change of 0.63 eV, where 0.5 was allowed and predicting no change gives 1.03", "least_change_taken_as_resolved": "0.65 eV"}}, "failed": {"barrier for electrons": "an error in a change of 1.63 eV, against a bar of 0.50 and 1.60 for predicting no change"}}, "known_limit": "Against 12 measured cases on GaN and SiC, ten of this method's conduction edges were within about 0.8 eV, as often high as low. MgO's was about 3 eV too low, and that of an oxide of Al and Ti 1.5 eV too high. So a change in the barrier for electrons between insulators was no better than predicting none.", "caveats": ["By our own rule, a cell is partly crystallised if its cations' strongest Bragg peak is over half a perfect crystal's. Glassy ones have 0.15 to 0.4 of it, and some lie between.", "The hybrid's gaps of these glasses can miss those of real films by about 2 eV either way. Silica's is 9.9 eV against a measured 8.9 (Afanas'ev and Stesmans, 2000), and MgO's barriers on GaN are 2.3 eV for holes and 0.1 for electrons, against a measured 1.2 and 2.8 (Supardan and colleagues, 2019)."], "quench_ps": 14.1, "partly_crystallised": false, "density_g_cm3": 3.92, "optical_permittivity_zz": 3.919, "gap_ev": {"r2scan": 3.74, "hse06": 4.776, "dielectric_dependent_pbe0": 5.589, "dielectric_dependent_pbe0_with_vibrations": 5.241}, "cations": {"Nb": {"anions_around": 5.125, "median_bond_angstrom": 1.937}, "Y": {"anions_around": 6.5, "median_bond_angstrom": 2.304}}, "largest_force_left_ev_angstrom": 0.032, "structure_from_learned_potential": {"lattice_angstrom": [[11.786, 0.0, 0.0], [0.0, 11.786, 0.0], [0.0, 0.0, 11.786]], "sites_fractional": [["Nb", 0.7286, 0.0135, 0.655], ["Nb", 0.5422, 0.5507, 0.5976], ["Nb", 0.9136, 0.2881, 0.1945], ["Y", 0.0214, 0.4073, 0.7697], ["Y", 0.4043, 0.2888, 0.5029], ["O", 0.2019, 0.0561, 0.0443], ["O", 0.053, 0.3075, 0.127], ["Nb", 0.649, 0.7799, 0.205], ["O", 0.7047, 0.2541, 0.797], ["O", 0.8525, 0.986, 0.7475], ["O", 0.7909, 0.1537, 0.6134], ["O", 0.0449, 0.4662, 0.9647], ["O", 0.376, 0.1302, 0.8658], ["Nb", 0.8216, 0.2579, 0.9018], ["O", 0.2775, 0.8609, 0.3319], ["O", 0.7473, 0.9085, 0.5388], ["O", 0.5048, 0.4483, 0.4947], ["O", 0.1917, 0.7602, 0.1142], ["O", 0.313, 0.4014, 0.3753], ["O", 0.6345, 0.4421, 0.6835], ["O", 0.7211, 0.59, 0.9503], ["O", 0.8915, 0.5377, 0.4546], ["Nb", 0.6689, 0.7351, 0.8905], ["O", 0.9462, 0.6582, 0.8964], ["Nb", 0.2784, 0.1394, 0.1532], ["O", 0.8626, 0.733, 0.414], ["Y", 0.0318, 0.0543, 0.3255], ["Nb", 0.843, 0.6403, 0.5786], ["O", 0.0765, 0.9181, 0.7342], ["O", 0.9086, 0.1249, 0.1955], ["O", 0.4331, 0.5531, 0.7248], ["O", 0.8489, 0.9871, 0.3565], ["O", 0.7936, 0.3559, 0.5219], ["O", 0.2884, 0.2845, 0.0918], ["O", 0.6093, 0.0501, 0.3614], ["Y", 0.9197, 0.8231, 0.8102], ["Nb", 0.3388, 0.7715, 0.4679], ["O", 0.1793, 0.309, 0.8856], ["O", 0.573, 0.2352, 0.5663], ["O", 0.57, 0.9916, 0.9804], ["Nb", 0.1444, 0.7921, 0.2703], ["O", 0.4043, 0.0488, 0.2011], ["O", 0.7341, 0.6532, 0.2633], ["O", 0.1879, 0.1443, 0.2752], ["Nb", 0.9492, 0.3656, 0.4668], ["Nb", 0.7458, 0.0961, 0.2791], ["Nb", 0.2743, 0.2169, 0.7895], ["O", 0.0902, 0.4523, 0.4279], ["Nb", 0.7119, 0.9963, 0.0272], ["O", 0.8038, 0.1023, 0.9513], ["O", 0.5299, 0.7779, 0.8418], ["Nb", 0.2918, 0.5569, 0.8004], ["O", 0.7645, 0.2431, 0.3075], ["O", 0.9525, 0.2291, 0.8214], ["O", 0.6031, 0.7446, 0.0645], ["O", 0.5947, 0.0071, 0.7281], ["O", 0.7567, 0.7258, 0.7591], ["Y", 0.4524, 0.9608, 0.8403], ["Nb", 0.2059, 0.5006, 0.3335], ["O", 0.2526, 0.6546, 0.3651], ["O", 0.991, 0.0104, 0.5206], ["O", 0.005, 0.3057, 0.6029], ["O", 0.8934, 0.5797, 0.1268], ["O", 0.6831, 0.6267, 0.5613], ["O", 0.1896, 0.4842, 0.1754], ["Nb", 0.902, 0.8802, 0.4744], ["O", 0.4465, 0.6702, 0.5211], ["Nb", 0.8877, 0.5992, 0.2934], ["O", 0.7667, 0.8589, 0.9395], ["O", 0.2317, 0.7837, 0.5796], ["O", 0.2363, 0.7025, 0.7956], ["O", 0.3347, 0.9482, 0.6963], ["O", 0.0385, 0.657, 0.2823], ["O", 0.2823, 0.5007, 0.9503], ["O", 0.4318, 0.9007, 0.4783], ["O", 0.6767, 0.1127, 0.1386], ["O", 0.3935, 0.1225, 0.42], ["O", 0.0961, 0.9288, 0.1903], ["Nb", 0.2194, 0.8577, 0.7353], ["Nb", 0.4587, 0.0013, 0.3516], ["Nb", 0.1723, 0.4007, 0.0325], ["O", 0.8255, 0.3153, 0.0627], ["O", 0.9809, 0.2438, 0.3722], ["O", 0.0442, 0.8597, 0.3812], ["O", 0.9137, 0.5414, 0.6714], ["O", 0.3441, 0.2969, 0.6736], ["O", 0.8553, 0.42, 0.867], ["O", 0.1841, 0.4856, 0.7201], ["Nb", 0.1575, 0.895, 0.0285], ["Nb", 0.6919, 0.3008, 0.6328], ["O", 0.0248, 0.8807, 0.9607], ["Nb", 0.8758, 0.5482, 0.9723], ["O", 0.5286, 0.8375, 0.2829], ["Y", 0.9941, 0.1049, 0.6773], ["O", 0.7406, 0.9075, 0.1708], ["O", 0.1695, 0.1322, 0.7159], ["O", 0.9018, 0.4297, 0.2852], ["O", 0.9255, 0.7802, 0.6146], ["O", 0.264, 0.8899, 0.9015]]}, "structure_after_r2scan": {"lattice_angstrom": [[11.774, 0.372, 0.32], [0.372, 11.928, 0.114], [0.32, 0.114, 11.686]], "sites_fractional": [["Nb", 0.7328, 0.0287, 0.6664], ["Nb", 0.5442, 0.5591, 0.5823], ["Nb", 0.909, 0.291, 0.2031], ["Y", 0.0219, 0.3961, 0.7705], ["Y", 0.4221, 0.3012, 0.5028], ["O", 0.2201, 0.0361, 0.0494], ["O", 0.0457, 0.3162, 0.1285], ["Nb", 0.6517, 0.7843, 0.2055], ["O", 0.7028, 0.2795, 0.811], ["O", 0.8582, 0.9875, 0.7493], ["O", 0.7976, 0.1666, 0.6312], ["O", 0.0478, 0.4746, 0.9641], ["O", 0.369, 0.1219, 0.8596], ["Nb", 0.8183, 0.2616, 0.9122], ["O", 0.2762, 0.838, 0.3049], ["O", 0.7524, 0.9227, 0.5517], ["O", 0.5288, 0.451, 0.4829], ["O", 0.1826, 0.7477, 0.1023], ["O", 0.3245, 0.407, 0.3738], ["O", 0.6159, 0.4524, 0.6895], ["O", 0.7244, 0.5885, 0.9483], ["O", 0.894, 0.5388, 0.4657], ["Nb", 0.6775, 0.7339, 0.891], ["O", 0.9388, 0.6689, 0.9103], ["Nb", 0.2837, 0.1299, 0.148], ["O", 0.8605, 0.735, 0.4263], ["Y", 0.0314, 0.05, 0.3263], ["Nb", 0.8428, 0.6483, 0.598], ["O", 0.0873, 0.9259, 0.7281], ["O", 0.9117, 0.1271, 0.1986], ["O", 0.4118, 0.5697, 0.6947], ["O", 0.8533, 0.9776, 0.3514], ["O", 0.7895, 0.3641, 0.5291], ["O", 0.2801, 0.2737, 0.0815], ["O", 0.6204, 0.041, 0.3725], ["Y", 0.9315, 0.8259, 0.8094], ["Nb", 0.3375, 0.7724, 0.4478], ["O", 0.1711, 0.3047, 0.8812], ["O", 0.5799, 0.2348, 0.5846], ["O", 0.5563, 0.9913, 0.9914], ["Nb", 0.1395, 0.7771, 0.2634], ["O", 0.4188, 0.0592, 0.2046], ["O", 0.7311, 0.6618, 0.282], ["O", 0.1887, 0.132, 0.2724], ["Nb", 0.9458, 0.3662, 0.4689], ["Nb", 0.7504, 0.0943, 0.2777], ["Nb", 0.272, 0.2149, 0.7812], ["O", 0.0901, 0.439, 0.4165], ["Nb", 0.7012, 0.9956, 0.0223], ["O", 0.7857, 0.1057, 0.9461], ["O", 0.5379, 0.7726, 0.8425], ["Nb", 0.2768, 0.5563, 0.7854], ["O", 0.7529, 0.2377, 0.3146], ["O", 0.9502, 0.2224, 0.8264], ["O", 0.6107, 0.7469, 0.0661], ["O", 0.601, 0.0156, 0.7495], ["O", 0.7697, 0.723, 0.7512], ["Y", 0.4498, 0.9521, 0.8453], ["Nb", 0.2074, 0.4961, 0.3288], ["O", 0.2386, 0.647, 0.3646], ["O", 0.9868, 0.0105, 0.5174], ["O", 0.0033, 0.3043, 0.6032], ["O", 0.8836, 0.576, 0.1358], ["O", 0.6848, 0.6306, 0.5677], ["O", 0.1972, 0.4786, 0.1684], ["Nb", 0.9045, 0.8789, 0.4784], ["O", 0.458, 0.6748, 0.4831], ["Nb", 0.8826, 0.5991, 0.307], ["O", 0.7633, 0.8617, 0.9304], ["O", 0.2401, 0.7772, 0.5758], ["O", 0.2076, 0.6996, 0.7975], ["O", 0.3505, 0.93, 0.6933], ["O", 0.0315, 0.6504, 0.2794], ["O", 0.2829, 0.4864, 0.9329], ["O", 0.4016, 0.9118, 0.4636], ["O", 0.6732, 0.1069, 0.1436], ["O", 0.4071, 0.1403, 0.4235], ["O", 0.0886, 0.92, 0.1875], ["Nb", 0.2279, 0.8521, 0.73], ["Nb", 0.4688, 0.0141, 0.3546], ["Nb", 0.1751, 0.4003, 0.0285], ["O", 0.8171, 0.3095, 0.0745], ["O", 0.9738, 0.2425, 0.3723], ["O", 0.0487, 0.8498, 0.3852], ["O", 0.9167, 0.5414, 0.6807], ["O", 0.3473, 0.3038, 0.6741], ["O", 0.8636, 0.4182, 0.8819], ["O", 0.175, 0.4854, 0.7112], ["Nb", 0.1539, 0.889, 0.0257], ["Nb", 0.6873, 0.3122, 0.6447], ["O", 0.024, 0.8927, 0.9559], ["Nb", 0.8816, 0.5499, 0.981], ["O", 0.5283, 0.8507, 0.2827], ["Y", 0.9974, 0.1054, 0.6744], ["O", 0.7452, 0.9015, 0.1617], ["O", 0.1735, 0.14, 0.7018], ["O", 0.8868, 0.4295, 0.2964], ["O", 0.9357, 0.7796, 0.6173], ["O", 0.2668, 0.8782, 0.8967]]}, "run_times": ["r²SCAN and HSE06 on the channel's crystal in our DFT code (4 atoms): 11 s on 16 vCPUs (Intel Xeon).", "melt and quench of the insulator on the channel with PET-MAD, 10 runs (276 atoms): 580 to 2,749 s each on 16 vCPUs (AMD EPYC, Intel Xeon).", "r²SCAN relaxation of the stack in our DFT code, 10 runs (366 atoms): 575 to 932 s each on 16 vCPUs (Intel Xeon).", "melt, quench and vibrations of the glass with PET-MAD, on its energy's gradient, 6 runs (99 atoms): 3,350 to 3,581 s each on 4 vCPUs (AMD EPYC).", "r²SCAN relaxation of the glass in our DFT code, 6 runs (99 atoms): 157 to 786 s each on 16 vCPUs (AMD EPYC, Intel Xeon).", "levels of the glass in our DFT code, once with HSE06 and twice with dielectric-dependent PBE0, 6 runs (99 atoms): 423 to 667 s each on 16 vCPUs (Intel Xeon)."]}